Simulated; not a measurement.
{"formula": "TiNb2O7", "space_group": "Cm", "property": "electric field gradients and quadrupole couplings", "method": {"name": "r²SCAN", "program": "dft", "known_error": "In our tests on 74 crystals, 83 quadrupole couplings of various elements lay typically 10% from the measured ones, and within 25% four times in five, though small ones can be far off."}, "notes": ["The gradients are for atoms at rest. Vzz is the tensor's principal value of largest size. A coupling is the size of eQVzz/h, for the isotope's tabulated quadrupole moment Q (Stone, IAEA, INDC(NDS)-0833, 2021). A site's number counts its element's sites in the structure's order.", "The remaining notes are on the crystal's structure and ground state.", "The gap in r²SCAN is typically 20 to 30% too narrow, by our tests."], "caution": "Some of these results are doubtful; see the notes after them.", "values": {"sites": {"Ti1": {"Vzz_1e21_V_per_m2": -10.6, "asymmetry": 0.66, "isotope": "49Ti", "quadrupole_coupling_size_MHz": 63.2, "highest_NQR_line_MHz": 12.9}, "Ti2": {"Vzz_1e21_V_per_m2": 4.27, "asymmetry": 0.14, "isotope": "49Ti", "quadrupole_coupling_size_MHz": 25.5, "highest_NQR_line_MHz": 5.45}, "Ti3": {"Vzz_1e21_V_per_m2": -2.43, "asymmetry": 0.33, "isotope": "49Ti", "quadrupole_coupling_size_MHz": 14.5, "highest_NQR_line_MHz": 3.08}, "Nb1": {"Vzz_1e21_V_per_m2": 4.76, "asymmetry": 0.61, "Vzz_axis": "at 28° to its shortest bond (to O)", "isotope": "93Nb", "quadrupole_coupling_size_MHz": 36.8, "highest_NQR_line_MHz": 5.95}, "Nb2": {"Vzz_1e21_V_per_m2": 2.31, "asymmetry": 0.12, "Vzz_axis": "along a (towards a neighbouring O)", "isotope": "93Nb", "quadrupole_coupling_size_MHz": 17.9, "highest_NQR_line_MHz": 2.97}, "Nb3": {"Vzz_1e21_V_per_m2": -4.95, "asymmetry": 0.04, "Vzz_axis": "towards a neighbouring O", "isotope": "93Nb", "quadrupole_coupling_size_MHz": 38.3, "highest_NQR_line_MHz": 6.38}, "Nb4": {"Vzz_1e21_V_per_m2": 2.52, "asymmetry": 0.85, "Vzz_axis": "at 80° to its shortest bond (to O)", "isotope": "93Nb", "quadrupole_coupling_size_MHz": 19.5, "highest_NQR_line_MHz": 3.05}, "Nb5": {"Vzz_1e21_V_per_m2": -4.98, "asymmetry": 0.37, "Vzz_axis": "along b", "isotope": "93Nb", "quadrupole_coupling_size_MHz": 38.5, "highest_NQR_line_MHz": 6.35}, "Nb6": {"Vzz_1e21_V_per_m2": 4.56, "asymmetry": 0.75, "Vzz_axis": "at 61° to its shortest bond (to O)", "isotope": "93Nb", "quadrupole_coupling_size_MHz": 35.3, "highest_NQR_line_MHz": 5.6}, "O1": {"Vzz_1e21_V_per_m2": 2.48, "asymmetry": 0.22, "isotope": "17O", "quadrupole_coupling_size_MHz": 1.53, "highest_NQR_line_MHz": 0.456}, "O2": {"Vzz_1e21_V_per_m2": 0.73, "asymmetry": 0.68, "isotope": "17O", "quadrupole_coupling_size_MHz": 0.449, "highest_NQR_line_MHz": 0.125}, "O3": {"Vzz_1e21_V_per_m2": 0.4, "asymmetry": 0.38, "isotope": "17O", "quadrupole_coupling_size_MHz": 0.245, "highest_NQR_line_MHz": 0.072}, "O4": {"Vzz_1e21_V_per_m2": -1.62, "asymmetry": 0.97, "isotope": "17O", "quadrupole_coupling_size_MHz": 1.0, "highest_NQR_line_MHz": 0.266}, "O5": {"Vzz_1e21_V_per_m2": -2.81, "asymmetry": 0.88, "isotope": "17O", "quadrupole_coupling_size_MHz": 1.74, "highest_NQR_line_MHz": 0.468}, "O6": {"Vzz_1e21_V_per_m2": -2.42, "asymmetry": 0.81, "isotope": "17O", "quadrupole_coupling_size_MHz": 1.5, "highest_NQR_line_MHz": 0.409}, "O7": {"Vzz_1e21_V_per_m2": -1.95, "asymmetry": 0.67, "isotope": "17O", "quadrupole_coupling_size_MHz": 1.21, "highest_NQR_line_MHz": 0.337}, "O8": {"Vzz_1e21_V_per_m2": 2.86, "asymmetry": 0.11, "isotope": "17O", "quadrupole_coupling_size_MHz": 1.77, "highest_NQR_line_MHz": 0.529}, "O9": {"Vzz_1e21_V_per_m2": 3.1, "asymmetry": 0.08, "isotope": "17O", "quadrupole_coupling_size_MHz": 1.92, "highest_NQR_line_MHz": 0.575}, "O10": {"Vzz_1e21_V_per_m2": 3.52, "asymmetry": 0.79, "isotope": "17O", "quadrupole_coupling_size_MHz": 2.18, "highest_NQR_line_MHz": 0.597}, "O11": {"Vzz_1e21_V_per_m2": 0.9, "asymmetry": 0.22, "isotope": "17O", "quadrupole_coupling_size_MHz": 0.555, "highest_NQR_line_MHz": 0.165}, "O12": {"Vzz_1e21_V_per_m2": -4.31, "asymmetry": 0.76, "isotope": "17O", "quadrupole_coupling_size_MHz": 2.67, "highest_NQR_line_MHz": 0.734}, "O13": {"Vzz_1e21_V_per_m2": 3.45, "asymmetry": 0.83, "isotope": "17O", "quadrupole_coupling_size_MHz": 2.14, "highest_NQR_line_MHz": 0.581}, "O14": {"Vzz_1e21_V_per_m2": 3.23, "asymmetry": 0.34, "isotope": "17O", "quadrupole_coupling_size_MHz": 2.0, "highest_NQR_line_MHz": 0.587}, "O15": {"Vzz_1e21_V_per_m2": -2.66, "asymmetry": 0.17, "isotope": "17O", "quadrupole_coupling_size_MHz": 1.65, "highest_NQR_line_MHz": 0.491}, "O16": {"Vzz_1e21_V_per_m2": -2.38, "asymmetry": 0.27, "isotope": "17O", "quadrupole_coupling_size_MHz": 1.47, "highest_NQR_line_MHz": 0.436}, "O17": {"Vzz_1e21_V_per_m2": -1.85, "asymmetry": 0.9, "isotope": "17O", "quadrupole_coupling_size_MHz": 1.15, "highest_NQR_line_MHz": 0.309}, "O18": {"Vzz_1e21_V_per_m2": 1.06, "asymmetry": 0.36, "isotope": "17O", "quadrupole_coupling_size_MHz": 0.659, "highest_NQR_line_MHz": 0.193}, "O19": {"Vzz_1e21_V_per_m2": 0.85, "asymmetry": 0.72, "isotope": "17O", "quadrupole_coupling_size_MHz": 0.525, "highest_NQR_line_MHz": 0.145}, "O20": {"Vzz_1e21_V_per_m2": 1.03, "asymmetry": 0.47, "isotope": "17O", "quadrupole_coupling_size_MHz": 0.64, "highest_NQR_line_MHz": 0.185}, "O21": {"Vzz_1e21_V_per_m2": 2.48, "asymmetry": 0.62, "isotope": "17O", "quadrupole_coupling_size_MHz": 1.54, "highest_NQR_line_MHz": 0.433}}}, "structure": {"cell": {"a": 20.539, "b": 3.77, "c": 12.015, "beta": 120.13}, "sites": [["Ti", "2a", 0, 0, 0], ["Ti", "2a", 0.0789, 0, 0.6451], ["Ti", "2a", 0.2908, 0, 0.3643], ["Nb", "2a", 0.11, 0, 0.3649], ["Nb", "2a", 0.1818, 0, 0.0055], ["Nb", "2a", 0.7069, 0, 0.6413], ["Nb", "2a", 0.8213, 0, 0.0083], ["Nb", "2a", 0.892, 0, 0.6343], ["Nb", "2a", 0.9248, 0, 0.3746], ["O", "2a", 0.0259, 0, 0.4222], ["O", "2a", 0.048, 0, 0.1972], ["O", "2a", 0.0995, 0, 0.0188], ["O", "2a", 0.1261, 0, 0.815], ["O", "2a", 0.1736, 0, 0.6023], ["O", "2a", 0.2067, 0, 0.3805], ["O", "2a", 0.2504, 0, 0.1974], ["O", "2a", 0.2936, 0, 1.003], ["O", "2a", 0.3708, 0, 0.5817], ["O", "2a", 0.4037, 0, 0.3845], ["O", "2a", 0.4991, 0, -0.0004], ["O", "2a", 0.598, 0, 0.6291], ["O", "2a", 0.6261, 0, 0.4234], ["O", "2a", 0.7103, 0, 0.0074], ["O", "2a", 0.7526, 0, 0.8136], ["O", "2a", 0.7898, 0, 0.6196], ["O", "2a", 0.8264, 0, 0.4044], ["O", "2a", 0.8776, 0, 0.1976], ["O", "2a", 0.9014, 0, 0.9899], ["O", "2a", 0.9494, 0, 0.8037], ["O", "2a", 0.9754, 0, 0.5872]], "relaxed_in": "r²SCAN", "starting_structure": "a calculated one from the Materials Project"}, "ground_state": {"method": "r²SCAN", "program": "dft", "energy_above_hull_meV_per_atom": 24, "magnetic_order": "none"}, "notes_on_the_results": {"notes": ["By Löwdin's projections, Nb1's d orbitals hold 3.04 electrons, and dxy + dx²−y² − (dxz + dyz)/2 − dz² is −0.09, with z along the axis of Vzz; Nb3's d orbitals hold 3.04 electrons, and dxy + dx²−y² − (dxz + dyz)/2 − dz² is −0.05, with z along the axis of Vzz; Nb5's d orbitals hold 3.01 electrons, and dxy + dx²−y² − (dxz + dyz)/2 − dz² is +0.04, with z along the axis of Vzz. These counts move charge from anions to cations, so they compare only between sites with like neighbours, and to about 0.03 electron. A positive imbalance makes Vzz more positive, but uneven p orbitals, which aren't counted, often outweigh it.", "Where the asymmetry is near 1, Vzz's sign and axis say little.", "The remaining notes are on the crystal's structure and ground state.", "Another structure of this formula, one from the Materials Project in space group P1, lies 19 meV per atom below the crystal."]}, "run_times": {"this_property": ["r²SCAN single point with electric field gradients (30 atoms, 120 k-points): 20 s on 16 vCPUs (AMD EPYC).", "r²SCAN single point (30 atoms, 120 k-points): 32 s on 16 vCPUs (AMD EPYC).", "Together these used 14 vCPU-minutes."]}}